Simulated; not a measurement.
{"formula": "Pd8Sn", "space_group": "I4/mmm", "property": "Bader charges", "method": {"name": "r²SCAN, with Bader's analysis of the density", "program": "our DFT code", "known_error": "In our tests on over 100 crystals, our DFT code's and VASP's mean charges of an element differed by 0.01 e in the median, and by about 0.3 e at most, in perchlorates, where our DFT code's match a calculation with all the electrons."}, "notes": ["A Bader charge is not an oxidation state: in a salt it's usually smaller, and in an alloy it also counts how the atoms share the space.", "Our own script averages the atoms' charges, and gives any maximum of the density on a bond between two like atoms of a non-metal or metalloid to those atoms.", "Electrons between the atoms, as in an electride, count as an atom's unless the density has a maximum there.", "The values leave out spin–orbit coupling."], "structure": {"cell": {"a": 8.348, "c": 3.967}, "sites": [["Pd", "8h", 0.333, 0.333, 0], ["Pd", "8i", 0.3341, 0, 0], ["Sn", "2a", 0, 0, 0]], "relaxed_in": "r²SCAN", "starting_structure": "a calculated one from the Alexandria database"}, "values": {"mean_charges_e": {"Pd": -0.12, "Sn": 0.95}, "mean_basin_volumes_Å3": {"Pd": 15.4, "Sn": 14.8}}, "ground_state": {"method": "r²SCAN", "program": "our DFT code", "energy_above_hull_meV_per_atom": 1, "magnetic_order": "none"}, "run_times": {"this_property": ["Our DFT code, r²SCAN single point with Bader charges (9 atoms, 648 k-points): 22 s on 4 vCPUs (AMD EPYC)."]}}